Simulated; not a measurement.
{"formula": "KSn3As3", "space_group": "Pnma", "property": "band gap under pressure", "method": {"name": "r²SCAN+rVV10, from cells of slightly less and more volume with the shape and atoms relaxed, at 0 K", "program": "dft", "known_error": "In our tests of r²SCAN on nine mostly stiff crystals without moments, the gap's dE/d ln V was on average 1.0 eV from the measured one and its dE/dP 7 meV per GPa, though a soft crystal's error per GPa can be many times that."}, "notes": ["The slopes leave out spin–orbit coupling, which can change them."], "caution": "The crystal's structure or ground state is in some doubt; see the notes after the results.", "values": {"gap_slope_with_pressure_meV_per_GPa": -169, "gap_slope_with_log_volume_eV": 3.49, "least_direct_gap_slope_with_log_volume_eV": 2.42, "hydrostatic_bulk_modulus_GPa": 20.7}, "structure": {"cell": {"a": 10.279, "b": 4.1, "c": 19.242}, "sites": [["K", "4c", 0.2182, 0.25, 0.0426], ["Sn", "4c", 0.0145, 0.25, 0.6212], ["Sn", "4c", 0.3323, 0.25, 0.3516], ["Sn", "4c", 0.3874, 0.25, 0.7414], ["As", "4c", 0.0126, 0.25, 0.8806], ["As", "4c", 0.13, 0.25, 0.4321], ["As", "4c", 0.2762, 0.25, 0.2186]], "relaxed_in": "r²SCAN+rVV10", "starting_structure": "a calculated one from the Materials Project"}, "ground_state": {"method": "r²SCAN+rVV10", "program": "dft", "energy_above_hull_meV_per_atom": 0, "band_gap_eV": 0.65, "band_gap_with_spin_orbit_eV": 0.64, "magnetic_order": "none"}, "notes_on_the_results": {"notes": ["With 2% less and more volume (steps of 0.02 in ln V), and the shape and atoms relaxed, the pressure changes by +0.46 and −0.37 GPa, which is a bulk modulus of 20.7 GPa. Each 1% of volume changes a by 0.43%, b by 0.07% and c by 0.50%.", "The r²SCAN+rVV10 gap changes by −66 meV when squeezed and by +73 meV when stretched, so dE/d ln V is 3.49 eV and dE/dP is −168.7 meV per GPa.", "The least direct gap changes by −48 meV when squeezed and by +48 meV when stretched, so its dE/d ln V is 2.42 eV and its dE/dP is −116.6 meV per GPa.", "The remaining notes are on the crystal's structure and ground state.", "At its size, the gap in r²SCAN+rVV10 is typically 20 to 40% too narrow, by our tests, and can be under half the real one."]}, "run_times": {"this_property": ["r²SCAN+rVV10 relaxation in a fixed cell, 6 runs (28 atoms, 48 k-points): from 59 s (4 steps) to 1.9 min (7 steps) on 16 vCPUs (Intel Xeon), summing to 8.5 min.", "r²SCAN+rVV10 single point with band energies, 3 runs (28 atoms, 36 k-points): from 17 s (bands at 29 k-points) to 54 s (bands at 55 k-points) on 16 vCPUs (Intel Xeon), summing to 1.9 min.", "Together these used 2.8 vCPU-hours."]}}